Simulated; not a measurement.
{"formula": "C18H8Ag3N3O3", "space_group": "C2/c", "property": "Bader charges", "method": {"name": "r²SCAN+rVV10, with Bader's analysis of an all-electron density by linearised augmented plane waves (LAPW), on the structure that was relaxed by PAW", "program": "dft", "known_error": "We give no figure for the error by LAPW, which is used since the crystal has a C–C bond under 1.3 Å. How the electrons of a short C–C bond, triple or double, are divided between its two carbons is sensitive to the method and the basis, so those carbons' own charges are less sure than an element's mean."}, "notes": ["Sites are numbered by element in the order of the structure's list, and are given only where an element's atoms differ by 0.05 e or more.", "A Bader charge is not an oxidation state: in a salt it's usually smaller, and in an alloy it also counts how the atoms share the space.", "Our own script averages the atoms' charges, and gives any maximum of the density on a bond between two like atoms of a non-metal or metalloid to those atoms.", "The remaining notes are on the crystal's structure and ground state.", "r²SCAN+rVV10 puts Cu's and Ag's filled d levels too high, so such a compound's gap is typically 0.6 to 1.1 eV too narrow, and can close."], "values": {"mean_charges_e": {"Ag": 0.57, "C": 0.06, "O": -0.58, "N": -0.57, "H": 0.07}, "charges_of_unlike_sites_e": {"Ag1": 0.48, "Ag2": 0.61, "C1": -0.05, "C2": 0.01, "C3": 0.0, "C4": 0.02, "C5": -0.54, "C6": 0.01, "C7": 0.95, "C8": 0.08, "C9": 0.08, "O1": -0.63, "O2": -0.55, "N1": 0.9, "N2": -1.3, "H1": 0.06, "H2": 0.08, "H3": 0.11, "H4": 0.05}, "mean_basin_volumes_Å3": {"Ag": 20.2, "C": 11.2, "O": 15.7, "N": 15.2, "H": 6.4}}, "structure": {"cell": {"a": 19.241, "b": 13.38, "c": 6.727, "beta": 101.43}, "sites": [["Ag", "4e", 0, 0.0931, 0.25], ["Ag", "8f", 0.0934, 0.0633, 0.978], ["C", "8f", 0.1095, 0.0865, 0.3218], ["C", "8f", 0.108, 0.3569, 0.3866], ["C", "8f", 0.1306, 0.3898, 0.5851], ["C", "8f", 0.1566, 0.3398, 0.2632], ["C", "8f", 0.1741, 0.0961, 0.3825], ["C", "8f", 0.2022, 0.4057, 0.6628], ["C", "8f", 0.2209, 0.1598, 0.7832], ["C", "8f", 0.2285, 0.3557, 0.3404], ["C", "8f", 0.2473, 0.1109, 0.4573], ["O", "4e", 0, 0.8566, 0.25], ["O", "8f", 0.0271, 0.2843, 0.908], ["N", "4e", 0, 0.7598, 0.25], ["N", "8f", 0.1787, 0.1704, 0.8826], ["H", "8f", 0.0523, 0.3426, 0.329], ["H", "8f", 0.0922, 0.4014, 0.681], ["H", "8f", 0.1393, 0.3128, 0.1096], ["H", "8f", 0.22, 0.4299, 0.8181]], "relaxed_in": "r²SCAN+rVV10", "starting_structure": "a measured one from the Crystallography Open Database"}, "ground_state": {"method": "r²SCAN+rVV10", "program": "dft", "energy_above_hull_meV_per_atom": 529, "magnetic_order": "none"}, "notes_on_the_results": {"notes": ["The basins leave out 4% of the cell, where the density is under 0.001 electrons per bohr³."]}, "run_times": {"this_property": ["r²SCAN+rVV10 all-electron LAPW single point with Bader charges (70 atoms, 45 k-points): 7.8 min on 16 vCPUs (Intel Xeon)."]}}